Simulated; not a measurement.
{"formula": "Sc2MoPt9", "space_group": "P4/mmm", "property": "Bader charges", "method": {"name": "r²SCAN, with Bader's analysis of the density", "program": "our DFT code", "known_error": "In our tests on over 100 crystals, our DFT code's and VASP's mean charges of an element differed by 0.01 e in the median, and by about 0.3 e at most, in perchlorates, where our DFT code's match a calculation with all the electrons."}, "notes": ["Sites are numbered by element in the order of the structure's list, and are given only where an element's atoms differ by 0.05 e or more.", "A Bader charge is not an oxidation state: in a salt it's usually smaller, and in an alloy it also counts how the atoms share the space.", "Our own script averages the atoms' charges, and gives any maximum of the density on a bond between two like atoms of a non-metal or metalloid to those atoms.", "Electrons between the atoms, as in an electride, count as an atom's unless the density has a maximum there.", "The values leave out spin–orbit coupling.", "The remaining notes are on the crystal's structure and ground state.", "r²SCAN can give a metal moments that are too large, or that the real one lacks, and can choose the wrong order."], "caution": "The crystal's structure or ground state is in some doubt; see the notes after the results.", "values": {"mean_charges_e": {"Sc": 1.72, "Mo": 1.28, "Pt": -0.53}, "charges_of_unlike_sites_e": {"Pt1": -0.38, "Pt2": -0.6, "Pt3": -0.6, "Pt4": -0.49}, "mean_basin_volumes_Å3": {"Sc": 9.2, "Mo": 12.2, "Pt": 17.4}}, "structure": {"cell": {"a": 3.96, "c": 11.954}, "sites": [["Sc", "2g", 0, 0, 0.3368], ["Mo", "1a", 0, 0, 0], ["Pt", "1c", 0.5, 0.5, 0], ["Pt", "2e", 0, 0.5, 0.5], ["Pt", "2h", 0.5, 0.5, 0.3306], ["Pt", "4i", 0, 0.5, 0.1603]], "relaxed_in": "r²SCAN", "starting_structure": "a calculated one from the Alexandria database"}, "ground_state": {"method": "r²SCAN", "program": "our DFT code", "energy_above_hull_meV_per_atom": 27, "magnetic_order": "antiferromagnetic", "kind_of_order_is_decided_in_this_method": false}, "notes_on_the_results": {"notes": ["The remaining notes are on the crystal's structure and ground state.", "The magnetic order is undecided, since the lowest states are too close to rank with confidence."]}, "run_times": {"this_property": ["Our DFT code, r²SCAN single point with Bader charges (24 atoms, 324 k-points, spin-polarised): 67 s on 16 vCPUs (AMD EPYC)."]}}